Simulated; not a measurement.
{"formula": "Zn2Si2SbAs3", "space_group": "C2", "property": "surface energy and band edges", "of": {"face": "(1 1 -1)", "terminations": ["ZnAs, with SiAs at 0.16 Å beneath it as cut", "ZnSiSbAs, with SiAs at 1.94 Å beneath it as cut"]}, "method": {"name": "r²SCAN on a slab, with HSE06 for the band edges that are marked so", "program": "dft", "known_error": "In our tests on ten faces, ionisation energies were on average 0.4 eV off in HSE06 and 0.8 in r²SCAN, and up to 1.1 and 1.7 too low (MgO), and seven faces' affinities 0.3 and 0.4 eV off on average, and up to 0.9 and 1.2; the surface energy is untested."}, "notes": ["The band edges are the crystal's own, and leave out the face's states in the gap, which either side may hold.", "The cut breaks 4.4 Zn–As (2.44 to 2.47 Å), 2.2 Si–As (2.38 Å) and 2.2 Si–Sb (2.55 Å) bonds per nm², for the two new faces together.", "The slab's two sides differ, so its energy and stress are their means, and any pair of numbers is in the order of the terminations.", "The slab is bare and stoichiometric. A learned potential (PET-OMat) chose its cut and starting positions, from which r²SCAN relaxed it, with its middle held. A reconstruction may have been missed.", "The values leave out spin–orbit coupling."], "caution": "The crystal's structure or ground state is in some doubt; see the notes after the results.", "values": {"mean_surface_energy_J_per_m2": 0.72, "ionisation_energy_eV": [5.03, 5.08], "electron_affinity_eV": [4.0, 4.05], "ionisation_energy_hse06_eV": [5.21, 5.28], "electron_affinity_hse06_eV": [3.82, 3.89], "empty_surface_states_below_conduction_bottom_eV": 0.55, "mean_tensile_surface_stress_averaged_over_directions_N_per_m": 0.8, "outer_atoms_move_out_from_slab_middle_A": [{"Zn": -0.46, "As": 0.28}, {"As": 0.09, "Zn": -0.49, "Si": -0.52, "Sb": 0.5}]}, "structure": {"cell": {"a": 12.498, "b": 5.71, "c": 5.738, "beta": 116.67}, "sites": [["Zn", "4c", 0.1306, 0, 0.8673], ["Si", "4c", 0.1291, 0.5255, 0.3906], ["Sb", "2a", 0, 0.2702, 0], ["As", "2b", 0, 0.755, 0.5], ["As", "4c", 0.2499, 0.2658, 0.7359]], "relaxed_in": "r²SCAN", "starting_structure": "a calculated one, made by putting other elements into a structure from the Materials Project or the Crystallography Open Database and relaxing it with the learned potential PET-OMat", "slab": {"atoms": 40, "thickness_A": 20.2, "surface_cell": {"a": 6.87, "b": 6.92, "gamma": 108.1}}}, "ground_state": {"method": "r²SCAN", "program": "dft", "energy_above_hull_meV_per_atom": 32, "magnetic_order": "none"}, "notes_on_the_results": {"notes": ["Another cut of this face gives 0.7 J/m², as the mean of its two sides.", "The remaining notes are on the crystal's structure and ground state.", "Without spin–orbit coupling, a narrow gap in r²SCAN of a compound of Sb, Te, Hg or Tl can be too wide as well as too narrow."]}, "run_times": {"this_property": ["The learned potential PET-OMat, first guess at the structure, which DFT may not use (8 atoms): 9 s on 4 vCPUs (AMD EPYC).", "The learned potential PET-OMat, screening and relaxations of candidate slabs, 3 runs (at most 128 atoms): from 49 s (1 face) to 2.7 min (15 faces) on 16 vCPUs (AMD EPYC), summing to 4.5 min.", "r²SCAN single point, 17 runs: from 15 s (40 atoms, 9 k-points, cell with vacuum) to 2.1 min (32 atoms, 100 k-points, cell with vacuum) on 16 vCPUs (AMD EPYC), summing to 14 min.", "r²SCAN single point, 6 runs: from 10 s (8 atoms, 54 k-points) to 44 s (48 atoms, 3 k-points, cell with vacuum) on 4 vCPUs (AMD EPYC), summing to 2.4 min.", "r²SCAN relaxation in a fixed cell, 2 runs (cell with vacuum): 3.6 min (24 atoms, 9 k-points, 5 steps) and 6.0 min (48 atoms, 6 k-points, 6 steps) on 4 vCPUs.", "r²SCAN single point, 4 runs: from 21 s (8 atoms, 225 k-points) to 95 s (48 atoms, 8 k-points, cell with vacuum) on 4 vCPUs, summing to 3.7 min.", "r²SCAN relaxation in a fixed cell, 6 runs (cell with vacuum): from 24 s (24 atoms, 9 k-points, 6 steps) to 85 s (64 atoms, 8 k-points, 8 steps) on 16 vCPUs (AMD EPYC), summing to 5.3 min.", "r²SCAN single point with band energies, 4 runs (cell with vacuum): from 79 s (40 atoms, 25 k-points, bands at 20 k-points) to 2.9 min (64 atoms, 15 k-points, bands at 22 k-points) on 16 vCPUs (AMD EPYC), summing to 7.3 min.", "r²SCAN single point with band energies, 2 runs (8 atoms, bands at 1 k-point): 8 s (48 k-points) and 12 s (75 k-points) on 4 vCPUs (AMD EPYC).", "HSE06 single point with band energies (8 atoms, 75 k-points, bands at 2 k-points): 70 s on 16 vCPUs (AMD EPYC).", "HSE06 single point, 4 runs (cell with vacuum): from 62 s (24 atoms, 9 k-points) to 2.7 min (48 atoms, 6 k-points) on 16 vCPUs (AMD EPYC), summing to 6.3 min.", "Together these used 11 vCPU-hours.", "These runs were for 5 cuts of its faces together."]}}